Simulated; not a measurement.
{"formula": "Co5PdPt2", "space_group": "I4/mmm", "property": "relaxed structure and formation energy", "method": {"name": "r²SCAN", "program": "dft", "known_error": "On magnetic metals in our tests, it missed measured formation enthalpies by 0.08 eV per atom and volumes by 2% on average. Its competing phases and elements may have used any of our builds. Put on one zero, their energies agreed within 0.13 meV per atom in nine of ten, but about one magnetic run in fifty ended in another state."}, "notes": ["A learned potential took the relaxation's first steps, and DFT finished it. No distortion of lower symmetry was looked for, except any that an order of spins or orbitals brings, so the crystal may be unstable against one.", "The values with spin–orbit coupling rest on a further run, with no atom moved and the spins started along c. All the others leave it out.", "The hull is built from a list of measured and predicted phases of these elements, in the same method. Most of those were relaxed by a learned potential and then loosely by DFT, which in a few left the potential's cell as it was.", "In our tests the cohesive energies of 22 transition metals missed by 0.4 eV per atom on average, and a compound carries its elements' errors in proportion.", "The states at the Fermi level are averaged over about 0.1 eV.", "A label such as Co1 counts that element's sites, in the structure's order.", "The formation energy is relative to ferromagnetic fcc Co (lower in r²SCAN than its usual form), fcc Pd (ferromagnetic in r²SCAN, unlike the real metal; the moments lower that metal by about 10 meV per Pd atom) and fcc Pt.", "Our list of phases has no other structure of this formula, so none was compared.", "r²SCAN puts the magnetic metals Cr, Fe and Co too low in energy beside many of their compounds, so one that has been made can seem unstable, most of all where that element is among its competing phases. In our tests, the formation energies of CoSb, Co₂P, Zr₂Co, HfCo₂, FeGe, FeSi and Cr₃Si lay about 0.1 to 0.2 eV per atom above measured ones, but those of Pt's alloys with Cr or Fe (CrPt₃, FePt, FePt₃ and Fe₃Pt) lay about as far below.", "r²SCAN can give a metal moments that are too large, or that the real one lacks, and can choose the wrong order."], "structure": {"cell": {"a": 5.258, "c": 7.349}, "sites": [["Co", "2a", 0, 0, 0], ["Co", "8f", 0.25, 0.25, 0.25], ["Pd", "2b", 0, 0, 0.5], ["Pt", "4c", 0, 0.5, 0]], "relaxed_in": "r²SCAN", "before_relaxation": {"source": "a calculated one from the Alexandria database", "space_group": "I4/mmm", "cell": {"a": 5.309, "c": 7.349}, "sites": [["Co", "2a", 0, 0, 0], ["Co", "8f", 0.25, 0.25, 0.25], ["Pd", "2b", 0, 0, 0.5], ["Pt", "4c", 0, 0.5, 0]]}}, "values": {"formation_energy_eV_per_atom": -0.036, "energy_above_hull_meV_per_atom": 72, "cohesive_energy_eV_per_atom": 4.92, "band_gap_eV": 0.0, "states_at_fermi_level_per_eV_per_atom": 0.94, "unenhanced_sommerfeld_coefficient_mJ_per_K2_per_mol_of_atoms": 2.22, "density_g_per_cm3": 12.93, "volume_Å3_per_atom": 12.7, "magnetic_order": "ferromagnetic", "kind_of_order_is_decided_in_this_method": true, "net_moment_μB_per_formula_unit": 11.09, "formation_energy_with_spin_orbit_eV_per_atom": -0.031, "band_gap_with_spin_orbit_eV": 0.0, "states_at_fermi_level_with_spin_orbit_per_eV_per_atom": 0.94, "dimensions_of_bonding": 3, "is_polar": false, "nearest_neighbours_Å": {"Co–Co": 2.61, "Co–Pd": 2.61, "Co–Pt": 2.61}, "neighbours": {"Co1": "8 Co at 2.61 Å and 4 Pt at 2.63 Å [cuboctahedron]", "Co2": "6 Co (2 at 2.61 and 4 at 2.63 Å), 4 Pt at 2.61 Å and 2 Pd at 2.61 Å [cuboctahedron]", "Pd": "8 Co at 2.61 Å and 4 Pt at 2.63 Å [cuboctahedron]", "Pt": "10 Co (8 at 2.61 and 2 at 2.63 Å) and 2 Pd at 2.63 Å [cuboctahedron]"}, "shortest_distances_of_other_pairs_Å": {"Pt–Pt": 3.67}, "lowest_mixture_of_other_formulas": [{"formula": "Co3Pt", "space_group": "P6_3/mmc", "share_of_atoms": 0.78, "formation_energy_eV_per_atom": -0.117, "structure_is_from": "the Materials Project"}, {"formula": "CoPd8", "space_group": "I4/mmm", "share_of_atoms": 0.11, "formation_energy_eV_per_atom": -0.021, "structure_is_from": "OQMD"}, {"formula": "CoPdPt2", "space_group": "P4/mmm", "share_of_atoms": 0.11, "formation_energy_eV_per_atom": -0.133, "structure_is_by_analogy": true}], "energy_above_that_mixture_meV_per_atom": 72, "lower_form_from_the_search_of_magnetic_orders": {"space_group": "I4mm", "cell": {"a": 5.335, "c": 7.169}, "sites": [["Co", "2a", 0, 0, 0], ["Co", "8c", 0.2279, 0.2279, 0.283], ["Pd", "2a", 0, 0, 0.5643], ["Pt", "4b", 0, 0.5, 0.0343]]}}, "notes_on_the_results": {"notes": ["The search of magnetic orders also led to another form, with space group I4mm and 12.76 Å³ per atom, which is 3 meV per atom lower. That form is ferromagnetic, with moments of up to 2.16 μB within atomic spheres.", "Neighbours in that form: Co1 has 8 Co (4 at 2.58 and 4 at 2.66 Å) and 4 Pt at 2.68 Å [cuboctahedron]. Co2 has 6 Co at 2.43 to 2.90 Å, 2 Pd at 2.58 and 2.65 Å and 4 Pt (2 at 2.60 and 2 at 2.61 Å) [cuboctahedron]. Pd has 8 Co (4 at 2.58 and 4 at 2.65 Å) and 4 Pt at 2.68 Å [cuboctahedron]. Pt has 10 Co (4 at 2.60, 4 at 2.61 and 2 at 2.68 Å) and 2 Pd at 2.68 Å [cuboctahedron]. The shortest Pt–Pt distance is 3.58 Å.", "The other values and the later notes are of the crystal, and not of that form."]}, "run_times": {"relaxation_and_ground_state": ["The learned potential PET-OMat, first guess at the structure, which DFT may not use (8 atoms): 13 s on 4 vCPUs (AMD EPYC).", "r²SCAN single point, 11 runs: from 8 s (8 atoms, 432 k-points, light settings) to 85 s (16 atoms, 216 k-points, spin-polarised, light settings) on 4 vCPUs, summing to 7.7 min.", "r²SCAN single point, 7 runs (spin-polarised): from 16 s (8 atoms, 432 k-points, light settings) to 2.2 min (16 atoms, 216 k-points, light settings) on 16 vCPUs, summing to 5.9 min.", "r²SCAN relaxation, 6 runs (spin-polarised): from 6 s (8 atoms, 7×7×7 k-mesh, 5 steps) to 3.6 min (16 atoms, 500 k-points, 4 steps) on 16 vCPUs, summing to 8.9 min.", "r²SCAN single point with band energies (8 atoms, 10×10×10 k-mesh, bands at 194 k-points, spin-polarised): 20 s on 16 vCPUs (AMD EPYC).", "r²SCAN single point with density of states (8 atoms, 6×6×6 k-mesh, 12×12×12 k-mesh for the density of states, spin-polarised): 14 s on 16 vCPUs (Intel Xeon).", "r²SCAN+SOC single point with density of states (8 atoms, 6×6×6 k-mesh, 12×12×12 k-mesh for the density of states): 55 s on 16 vCPUs (Intel Xeon).", "Together these used 4.9 vCPU-hours."]}}